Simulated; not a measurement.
{"formula": "NaTl2CeBr6", "space_group": "P2_1/c", "property": "magnetic ground state among collinear orders", "method": {"name": "r²SCAN+U (U = 1 eV on Ce)", "program": "dft", "known_error": "On oxides and halides of Ce and uranium we have tested it on only two measured magnets, which are too few to give its error."}, "notes": ["The moments are spins alone, and a site's is that within a sphere whose radius is about 0.4 of its atom's shortest bond.", "The values with spin–orbit coupling rest on a further run, with no atom moved and the spins started along c. All the others leave it out. A small change in Ce's spin doesn't show that the coupling matters little.", "The electrons with a U may settle in several states, and this is the lowest that a search found in this cell. The moment on Ce is the spin alone, without the orbital moment, which opposes the spin and is usually larger.", "In our tests on UO₂, CeO₂ and CeF₃, the gap in r²SCAN+U was about 1 to 3 eV too narrow (against the measured gaps in Chen and Kaltsoyannis, J. Phys. Chem. C 126, 11426, 2022; Lukens et al., Chemical Science, 2023; and Itoh et al., Journal of Luminescence, 2009)."], "caution": "Some of these results are doubtful; see the notes after them.", "values": {"magnetic_order": "ferromagnetic", "kind_of_order_is_decided_in_this_method": false, "net_moment_μB_per_formula_unit": 1.0, "magnetisation_T": 0.034, "site_moments_μB": {"Ce": 1.01}, "with_spin_orbit": {"sizes_of_spin_moments_μB": {"Ce": 1.0}, "net_spin_moment_μB_per_formula_unit": 0.99}, "without_it_on_the_same_k_points": {"sizes_of_spin_moments_μB": {"Ce": 1.01}, "net_spin_moment_μB_per_formula_unit": 1.0}}, "structure": {"cell": {"a": 7.61, "b": 8.217, "c": 13.306, "beta": 123.48}, "sites": [["Na", "2a", 0, 0, 0], ["Tl", "4e", 0.2135, 0.0855, 0.7452], ["Ce", "2d", 0.5, 0, 0.5], ["Br", "4e", 0.1328, 0.1878, 0.4475], ["Br", "4e", 0.2617, 0.6974, 0.4432], ["Br", "4e", 0.3663, 0.0304, 0.2491]], "relaxed_in": "r²SCAN+U (U = 1 eV on Ce)", "starting_structure": "a calculated one from the Alexandria database"}, "ground_state": {"method": "r²SCAN+U", "program": "dft", "energy_above_hull_meV_per_atom": 23}, "notes_on_the_results": {"notes": ["The magnetic order is undecided, since the lowest states are too close to rank with confidence. One of them has opposed spins and no net moment, and the values are for another. The spins lie 7.6 Å or more apart and hardly couple, so they would be paramagnetic at all but the lowest temperatures.", "This is the lowest state found from seven collinear starts. With the full k-points, and relaxed only where that promised a gain, the best other state, in which the share of Ce–Ce pairs that are opposed is none at 7.61 Å and all at 7.82 Å, lies within 0.1 meV per Ce of it."]}}